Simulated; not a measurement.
{"formula": "La2ScIn3", "space_group": "P4/mmm", "property": "orbital make-up of the electronic states", "method": {"name": "r²SCAN, with Löwdin's projections of the states", "program": "our DFT code", "known_error": "In our tests on 61 crystals, our DFT code and VASP agreed within 0.05 eV on a centre and 1 point on a share nine times in ten, but another choice of orbitals often changes a share by 10 to 60% of itself, and typically moves a centre by 0.1 eV, or by 0.3 for an early metal's d and 0.7 for a metal's p."}, "notes": ["Our DFT code projects the states on free atoms' orbitals, made orthogonal by Löwdin's method, and our own script averages over energy, so counts and shares are approximate.", "A shell's centre is the mean energy of the middle 80% of its filled states, over all its element's atoms, and its marks are the means around their 10% and 90% points. Its count includes its share of the bonds, so a formally empty shell has one too.", "Energies are from the Fermi level, and states are counted down to −12 eV, or −17 for La 5d, Sc 3d, In 5s and In 5p. A shell may have gaps between its marks, so its centre is a mean and needn't be a level. Weight in a distant band can pull a mark far out, and the centre too.", "Densities of states are of both spins, and are converged to about 5%, except beside narrow peaks and in dips. Those at the Fermi level are averaged over about 0.1 eV, so beside a steep edge they take in its tail.", "The rest of the states lies in shells that aren't named, such as most elements' outer s, or in no orbital, as between the atoms. Most metals' empty p shells aren't projected on, so their neighbours' counts and shares take in part of that weight.", "The d shells of La and Sc are wide enough to take in part of the neighbours' states, so their weight in the filled states and at the Fermi level can be too high.", "The f shell of La is empty in the free atom, so its count is mixed in from other states, and its weight in the filled states and at the Fermi level depends much on the projection.", "These states are calculated without spin–orbit coupling, which would split In 5p."], "values": {"filled_shells": {"La 5d": {"electrons_per_atom": 2.2, "centre_eV": -1.75, "lower_mark_eV": -5.3, "upper_mark_eV": -0.2}, "La 4f": {"electrons_per_atom": 0.1, "centre_eV": -1.03, "lower_mark_eV": -3.3, "upper_mark_eV": -0.1}, "Sc 3d": {"electrons_per_atom": 1.8, "centre_eV": -1.63, "lower_mark_eV": -5.1, "upper_mark_eV": -0.2}, "In 5s": {"electrons_per_atom": 1.2, "centre_eV": -5.56, "lower_mark_eV": -7.1, "upper_mark_eV": -3.2}, "In 5p": {"electrons_per_atom": 2.1, "centre_eV": -1.91, "lower_mark_eV": -4.9, "upper_mark_eV": -0.6}}, "states_at_the_fermi_level_per_eV_per_atom": 0.6, "mean_states_per_eV_per_atom_in_ranges_from_the_fermi_level": {"−1.5 to 0 eV": 0.69, "−0.3 to 0 eV": 0.69, "0 to 0.3 eV": 0.55, "0 to 1.5 eV": 1.11}, "shares_at_the_fermi_level_percent": {"La 5d": 41, "Sc 3d": 23, "In 5p": 21, "La 4f": 6, "In 5s": 4, "the rest": 4}, "states_at_the_fermi_level_per_eV_per_atom_of_its_element": {"La 5d": 0.74, "La 4f": 0.1, "Sc 3d": 0.83, "In 5s": 0.049, "In 5p": 0.25}}, "structure": {"cell": {"a": 3.755, "c": 11.868}, "sites": [["La", "2g", 0, 0, 0.3195], ["Sc", "1a", 0, 0, 0], ["In", "1d", 0.5, 0.5, 0.5], ["In", "2h", 0.5, 0.5, 0.1353]], "relaxed_in": "r²SCAN", "starting_structure": "a calculated one from the Alexandria database"}, "ground_state": {"method": "r²SCAN", "program": "our DFT code", "energy_above_hull_meV_per_atom": 29, "magnetic_order": "none"}, "notes_on_the_results": {"notes": ["Within 1.5 eV of the Fermi level the density of states, per eV and atom and averaged over about 0.1 eV, is highest (1.56) at +0.55 eV. Within 1.5 eV of the Fermi level it is lowest (0.52) at +0.15 eV."]}, "run_times": {"this_property": ["Our DFT code, r²SCAN single point with density of states (6 atoms, 300 k-points, 1,944-point k-mesh for the density of states): 40 s on 4 vCPUs (AMD EPYC)."]}}